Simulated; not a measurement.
{"series": "Crystals in P6_3/mcm with 4+6 Sc and 6 X in the primitive cell: Hall coefficients", "what_changes": "the element X, and at times its site or the structure's type", "about": "These values are gathered from the members' own records, and the series may have further members that aren't given here. A pair of members is compared in the methods that have both. The methods disagree on it if two put it in opposite orders, each by more than any stated margin, and it's otherwise too close to tell if one is within that margin. Signs are counted likewise. A percentage is null where the mean size is within the margin. Agreement between methods doesn't show that they're right.", "quantities": [{"quantity": "the mean weak-field Hall coefficient at 295 K, for equal mean free paths, in 1e-10 m³/C", "methods_and_checks": ["Plane-wave PAW DFT, on perfect crystals at zero pressure, some of which may really be disordered, or stable only at another pressure or temperature. The main method is r²SCAN. Every method takes the main one's 0 K lattice. The transport is semiclassical, and the scattering isn't calculated: all states are assumed to have equal paths. The mean is a third of the Hall tensor's trace, and is negative for electrons. Our Hall coefficients missed their lab check, which was fixed beforehand for equal paths. In 15 nonmagnetic compounds at room temperature, two of them silicides and none an aluminide, the main method's differed from the measured ones by a median 59%, with one sign wrong, and 5 of 14 elements' signs were wrong too. For equal times the compounds' differed by 57%, with no sign wrong. With the phonons' own scattering they differed by 39%, with no sign wrong, in the 14 that gave a value. Most of the measurements are of films or were read off figures, and three doubtful ones were left out. Other studies of three of our worst misses, which we looked for only afterwards, differ from those used by up to tenfold and lie nearer to ours, so these figures may overstate our errors up to twofold."], "members": [{"member": "Sc5Si3 (P6_3/mcm)", "note": "In HSE06 the program warned of a possible lower state, with a gap or unpaired spins, though true metals can get that warning too. None was searched for.", "r²SCAN": -5.94, "PBEsol": -5.4, "LAK": -6.37, "HSE06": -6.42}, {"member": "Sc5Ga3 (P6_3/mcm)"}, {"member": "Sc5Ge3 (P6_3/mcm)", "note": "In HSE06 the program warned of a possible lower state, with a gap or unpaired spins, though true metals can get that warning too. None was searched for.", "r²SCAN": -6.28, "PBEsol": -7.0, "LAK": -6.44, "HSE06": -5.37, "r²SCAN with spin–orbit coupling": -6.42}, {"member": "Sc5Sn3 (P6_3/mcm)", "note": "In HSE06 the program warned of a possible lower state, with a gap or unpaired spins, though true metals can get that warning too. None was searched for. For a field along at least one axis, the Hall coefficient's sign depends on the scattering.", "r²SCAN": -5.07, "PBEsol": -6.17, "LAK": -5.41, "HSE06": -4.13, "r²SCAN with spin–orbit coupling": -5.38}]}, {"quantity": "the mean weak-field Hall coefficient at 295 K, for equal relaxation times, in 1e-10 m³/C", "methods_and_checks": ["Plane-wave PAW DFT, on perfect crystals at zero pressure, some of which may really be disordered, or stable only at another pressure or temperature. The main method is r²SCAN. Every method takes the main one's 0 K lattice. The transport is semiclassical, and the scattering isn't calculated: all states are assumed to have equal times. The mean is a third of the Hall tensor's trace, and is negative for electrons. Our Hall coefficients missed their lab check, which was fixed beforehand for equal paths. In 15 nonmagnetic compounds at room temperature, two of them silicides and none an aluminide, the main method's differed from the measured ones by a median 59%, with one sign wrong, and 5 of 14 elements' signs were wrong too. For equal times the compounds' differed by 57%, with no sign wrong. With the phonons' own scattering they differed by 39%, with no sign wrong, in the 14 that gave a value. Most of the measurements are of films or were read off figures, and three doubtful ones were left out. Other studies of three of our worst misses, which we looked for only afterwards, differ from those used by up to tenfold and lie nearer to ours, so these figures may overstate our errors up to twofold."], "members": [{"member": "Sc5Si3 (P6_3/mcm)", "note": "In HSE06 the program warned of a possible lower state, with a gap or unpaired spins, though true metals can get that warning too. None was searched for.", "r²SCAN": -7.81, "PBEsol": -10.9, "LAK": -6.88, "HSE06": -4.02}, {"member": "Sc5Ga3 (P6_3/mcm)"}, {"member": "Sc5Ge3 (P6_3/mcm)", "note": "In HSE06 the program warned of a possible lower state, with a gap or unpaired spins, though true metals can get that warning too. None was searched for.", "r²SCAN": -3.65, "PBEsol": -8.72, "LAK": -3.27, "HSE06": 0.563, "r²SCAN with spin–orbit coupling": -4.23}, {"member": "Sc5Sn3 (P6_3/mcm)", "note": "In HSE06 the program warned of a possible lower state, with a gap or unpaired spins, though true metals can get that warning too. None was searched for. For a field along at least one axis, the Hall coefficient's sign depends on the scattering.", "r²SCAN": -4.04, "PBEsol": -8.31, "LAK": -4.93, "HSE06": -0.226, "r²SCAN with spin–orbit coupling": -5.21}]}, {"quantity": "the transverse magnetoresistance at 295 K, in 10 T and for a path of 10 nm, in %", "methods_and_checks": ["Plane-wave PAW DFT, on perfect crystals at zero pressure, some of which may really be disordered, or stable only at another pressure or temperature. The main method is r²SCAN. Every method takes the main one's 0 K lattice. The transport is semiclassical, and the scattering isn't calculated: all states are assumed to have equal paths. It's a mean over three axes at right angles, and has no lab check."], "members": [{"member": "Sc5Si3 (P6_3/mcm)", "note": "In HSE06 the program warned of a possible lower state, with a gap or unpaired spins, though true metals can get that warning too. None was searched for.", "r²SCAN": 2.4, "PBEsol": 2.9, "LAK": 2.6, "HSE06": 2.1}, {"member": "Sc5Ga3 (P6_3/mcm)"}, {"member": "Sc5Ge3 (P6_3/mcm)", "note": "In HSE06 the program warned of a possible lower state, with a gap or unpaired spins, though true metals can get that warning too. None was searched for.", "r²SCAN": 1.9, "PBEsol": 2.1, "LAK": 2.1, "HSE06": 1.8, "r²SCAN with spin–orbit coupling": 1.9}, {"member": "Sc5Sn3 (P6_3/mcm)", "note": "In HSE06 the program warned of a possible lower state, with a gap or unpaired spins, though true metals can get that warning too. None was searched for.", "r²SCAN": 2.2, "PBEsol": 2.5, "LAK": 2.5, "HSE06": 2.0, "r²SCAN with spin–orbit coupling": 2.0}]}]}